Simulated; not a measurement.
{"formula": "Sc11Co4Al9", "space_group": "Cmmm", "property": "orbital make-up of the electronic states", "method": {"name": "r²SCAN, with Löwdin's projections of the states", "program": "our DFT code", "known_error": "In our tests on 61 crystals, our DFT code and VASP agreed within 0.05 eV on a centre and 1 point on a share nine times in ten, but another choice of orbitals often changes a share by 10 to 60% of itself, and typically moves a centre by 0.1 eV, or by 0.3 for an early metal's d and 0.7 for a metal's p."}, "notes": ["Our DFT code projects the states on free atoms' orbitals, made orthogonal by Löwdin's method, and our own script averages over energy, so counts and shares are approximate.", "A shell's centre is the mean energy of the middle 80% of its filled states, over all its element's atoms, and its marks are the means around their 10% and 90% points. Its count includes its share of the bonds, so a formally empty shell has one too.", "Energies are from the Fermi level, and states are counted down to −12 eV, or −17 for Sc 3d and Al 3p. A shell may have gaps between its marks, so its centre is a mean and needn't be a level. Weight in a distant band can pull a mark far out, and the centre too.", "Densities of states are of both spins, and are converged to about 5%, except beside narrow peaks and in dips. Those at the Fermi level are averaged over about 0.1 eV, so beside a steep edge they take in its tail.", "The rest of the states lies in shells that aren't named, such as most elements' outer s, or in no orbital, as between the atoms. Most metals' empty p shells aren't projected on, so their neighbours' counts and shares take in part of that weight.", "The d shell of Sc is wide enough to take in part of the neighbours' states, so its weight in the filled states and at the Fermi level can be too high.", "The remaining notes are on the crystal's structure and ground state.", "r²SCAN can give a metal moments that are too large, or that the real one lacks, and can choose the wrong order."], "caution": "The crystal's structure or ground state is in some doubt; see the notes after the results.", "values": {"filled_shells": {"Sc 3d": {"electrons_per_atom": 1.9, "centre_eV": -1.68, "lower_mark_eV": -4.2, "upper_mark_eV": -0.3}, "Co 3d": {"electrons_per_atom": 7.9, "centre_eV": -1.7, "lower_mark_eV": -2.7, "upper_mark_eV": -0.7}, "Al 3p": {"electrons_per_atom": 2.5, "centre_eV": -2.4, "lower_mark_eV": -5.4, "upper_mark_eV": -0.6}}, "states_at_the_fermi_level_per_eV_per_atom": 0.45, "mean_states_per_eV_per_atom_in_ranges_from_the_fermi_level": {"−1.5 to 0 eV": 0.88, "−0.3 to 0 eV": 0.55, "0 to 0.3 eV": 0.47, "0 to 1.5 eV": 0.58}, "shares_at_the_fermi_level_percent": {"Sc 3d": 54, "Al 3p": 20, "Co 3d": 17, "the rest": 9}, "states_at_the_fermi_level_per_eV_per_atom_of_its_element": {"Sc 3d": 0.53, "Co 3d": 0.46, "Al 3p": 0.25}}, "structure": {"cell": {"a": 13.31, "b": 19.932, "c": 3.24}, "sites": [["Sc", "2a", 0, 0, 0], ["Sc", "4g", 0.3092, 0, 0], ["Sc", "4i", 0, 0.1611, 0], ["Sc", "4i", 0, 0.3742, 0], ["Sc", "8p", 0.242, 0.171, 0], ["Co", "8q", 0.1553, 0.3983, 0.5], ["Al", "2c", 0.5, 0, 0.5], ["Al", "8q", 0.1024, 0.267, 0.5], ["Al", "8q", 0.1497, 0.0697, 0.5]], "relaxed_in": "r²SCAN", "starting_structure": "a calculated one from the Alexandria database"}, "ground_state": {"method": "r²SCAN", "program": "our DFT code", "energy_above_hull_meV_per_atom": 0, "magnetic_order": "antiferromagnetic", "kind_of_order_is_decided_in_this_method": false}, "notes_on_the_results": {"notes": ["Within 1.5 eV of the Fermi level the density of states, per eV and atom and averaged over about 0.1 eV, is highest (1.21) at the lower end of that range. Within 1.5 eV of the Fermi level it is lowest (0.44) at +0.10 eV.", "The remaining notes are on the crystal's structure and ground state.", "The magnetic order is undecided, since the lowest states are too close to rank with confidence."]}, "run_times": {"this_property": ["Our DFT code, r²SCAN single point with density of states (24 atoms, 176 k-points, 720-point k-mesh for the density of states, spin-polarised): 7.1 min on 16 vCPUs (AMD EPYC)."]}}